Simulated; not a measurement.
{"formula": "Ca6AuSb2", "space_group": "P-62m", "property": "plasma frequency and Fermi velocity", "method": {"name": "r²SCAN+rVV10", "program": "The DFT code and BoltzTraP2 26.3.1", "known_error": "In our tests on 28 metals, its plasma frequencies missed the measured ones by 13% in the median and were mostly too high, most of all in the magnets Fe and FeSn, at 1.7 and 2.6 times the measured."}, "notes": ["BoltzTraP2 interpolated the bands from 1092 irreducible k-points. The sums over the Fermi surface are at 300 K, without spin–orbit coupling. The plasma frequency is Drude's, unscreened. All electrons are taken to have one mean free path λ, which isn't calculated. Correlations that make electrons heavier are left out."], "caution": "Some of these results are doubtful; see the notes after them.", "values": {"plasma_frequency_eV": 1.65, "rms_fermi_velocity_1e5_m_per_s": 5.0, "resistivity_times_mean_free_path_1e-16_ohm_m2": 100, "lowest_plasma_frequency_eV": 0.45, "highest_plasma_frequency_eV": 2.78, "resistivity_times_mean_free_path_along_best_axis_1e-16_ohm_m2": 37.4, "resistivity_times_mean_free_path_along_worst_axis_1e-16_ohm_m2": 621}, "structure": {"cell": {"a": 8.257, "c": 4.57}, "sites": [["Ca", "3f", 0.4084, 0, 0], ["Ca", "3g", 0.7527, 0, 0.5], ["Au", "1a", 0, 0, 0], ["Sb", "2d", "1/3", "2/3", 0.5]], "relaxed_in": "r²SCAN+rVV10", "starting_structure": "a calculated one from the Alexandria database"}, "ground_state": {"method": "r²SCAN+rVV10", "program": "dft", "energy_above_hull_meV_per_atom": 19, "magnetic_order": "none"}, "notes_on_the_results": {"notes": ["The plasma frequency is 0.45 eV in the ab plane and 2.78 along c, with a root mean square of 1.65. On their own k-mesh, these sums have 0.12 states per eV and atom at the Fermi level.", "The resistivity times λ is 621 × 10⁻¹⁶ Ω m² in the ab plane and 37.4 along c, with a harmonic mean of 100.", "Its free electrons move almost only along one direction. Such a metal often opens a gap by a Peierls distortion, which needs a larger cell or less symmetry than the relaxation allows."]}, "run_times": {"this_property": ["r²SCAN+rVV10 single point with band energies, 9 runs (9 atoms, 225 k-points): from 10 s (bands at 42 k-points) to 44 s (bands at 1,092 k-points) on 16 vCPUs, summing to 3.3 min.", "BoltzTraP2, band interpolation and Boltzmann transport, 5 runs (9 atoms, 5 bands): from 3 s (42 irreducible k-points) to 14 s (1,092 irreducible k-points) on 4 vCPUs (AMD EPYC), summing to 30 s.", "Together these used 55 vCPU-minutes."]}}